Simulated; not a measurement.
{"formula": "RuO2", "space_group": "P4_2/mnm", "property": "the electronic and static permittivities, Born charges and optical vibrations at Γ", "method": {"name": "the dielectric response, starting from the crystal as relaxed in HSEsol", "program": "our DFT code", "run_in": "HSEsol", "as_run": ["Our DFT code calculated the response to a field and the vibrations at Γ by perturbation theory in HSEsol, for the relaxed crystal, in its magnetic order. The force constants come from a coarser k-mesh than usual, on which soft polar vibrations come out too soft."], "by_quantity": ["birefringence: HSEsol, of the electrons alone, at long wavelengths; in size", "refractive index: HSEsol, of the electrons alone, at long wavelengths"], "in_general": "Perturbation theory gives the electronic permittivity and, except in most magnets, the Born charges. Where it can't take the ground state's functional, another stands in. Harmonic vibrations give the ions' part. Against measurements, r²SCAN's electronic permittivity was typically 5% off (HSE06's 2%), at worst 31% high or 66% low, and the top frequency 3%. Across 120 crystals, r²SCAN's static permittivity was typically 4% off below 20, and 21% above. Our DFT code gives the electrons' response and force constants. A repeat uses VASP. Our own scripts take slopes where runs give only forces or Berry phases, impose symmetry and sum rules, find the modes, and apply Gonze and Lee's formulas."}, "caution": "Some of these results are doubtful; see the notes after them.", "values": {"electronic_permittivity": 11.72, "static_permittivity": 21.4, "refractive_index": 3.424, "birefringence": 0.045, "lowest_optical_vibration_at_Γ_in_cm⁻¹": 183, "highest_vibration_at_Γ_without_the_longitudinal_shift_in_cm⁻¹": 810, "highest_vibration_at_Γ_with_the_longitudinal_shift_in_cm⁻¹": 810}, "structure": {"cell": {"a": 4.46, "c": 3.079}, "sites": [["Ru", "2a", 0, 0, 0], ["O", "4f", 0.3044, 0.3044, 0]], "relaxed_in": "HSEsol", "starting_structure": "a measured one from the Crystallography Open Database"}, "notes_on_the_results": {"notes": ["Our DFT code calculated the response to a field and the vibrations at Γ by perturbation theory in HSEsol, for the relaxed crystal, in its magnetic order. The force constants come from a coarser k-mesh than usual, on which soft polar vibrations come out too soft.", "Electronic permittivity ε∞, with the ions held: 11.82 in the plane of a and b and 11.52 along c, with a mean of 11.72. Well below the gap and above the vibrations, the mean gives a refractive index of 3.424, and the birefringence is 0.045, with the lower index for a field along c.", "Born charges in e, as means over directions: Ru +5.74 (principal values +3.27, +6.29 and +7.67), O −2.87 (principal values −4.60, −3.14 and −0.87).", "Static permittivity, with the ions free and the cell held: 21.3 in the plane of a and b and 21.6 along c, with a mean of 21.4. Of the 9.64 that the ions add to the mean, 3.35 comes from the vibration at 510 cm⁻¹ (kinetic energy 76% O and 24% Ru), 3.35 from that at 667 cm⁻¹ (88% O and 12% Ru) and 1.97 from that at 318 cm⁻¹ (98% Ru). The polar vibrations' mean frequency, weighted by what each adds and taken over inverse squares, is 456 cm⁻¹.", "Optical vibrations at Γ, without the longitudinal shift, in cm⁻¹: 183, 184, 318* (×2), 390* (×2), 411, 510*, 575 (×2), 603, 667* (×2), 737, 810. Those marked * are infrared-active. The lowest one's kinetic energy is 93% Ru, and the highest one's 100% O. With the field that a long polar wave brings, the polar vibrations reach 807 cm⁻¹ at most, so the highest frequency is still the 810 of one that isn't polar."]}, "run_times": {"this_calculation": ["Our DFT code, HSEsol DFPT Γ-point phonons with their ground state (6 atoms, 175 k-points, spin-polarised): 7.2 min on 16 vCPUs (AMD EPYC).", "Our DFT code, HSEsol single point (6 atoms, 175 k-points, spin-polarised): 2.3 min on 16 vCPUs (AMD EPYC).", "Our DFT code, HSEsol DFPT permittivity and Born charges with their ground state (6 atoms, 175 k-points, 2,304-point k-mesh for the field's response in a reduced basis, 36-point k-mesh for the exact exchange in that response, spin-polarised): 15 min on 16 vCPUs (Intel Xeon).", "Together these used 6.5 vCPU-hours."]}}